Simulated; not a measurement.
{"formula": "SrCaFe2As2F2", "space_group": "P4mm", "property": "effective masses", "method": {"name": "r²SCAN without spin–orbit coupling or phonons, as the bare bands' conductivity masses, averaged over each edge's carriers at 300 K", "program": "The DFT code and BoltzTraP2 26.3.1", "known_error": "We have no test on magnets, whose masses depend strongly on the functional."}, "notes": ["A carrier's mass is the harmonic mean over directions.", "The distance to the next band is the least at one k-point, among the states within 0.1 eV of the edge.", "The masses are averaged over magnetic domains.", "The moments are held in their order, which a real crystal may have lost at 300 K. Another order, even of nearly the same energy, can halve or double a heavy mass.", "Values are capped at 50 mₑ. A heavier mass is only rough, and the interpolation's noise can make it far too light.", "The remaining notes are on the crystal's structure and ground state.", "In square sheets of Fe in tetrahedra, r²SCAN gives moments that are too large, and often a gap. Real crystals with such sheets are mostly metals, with smaller moments or, as in FeSe and LiFeAs, no magnetic order.", "r²SCAN can choose the wrong magnetic order, or give one to a crystal that really has none."], "caution": "Some of these results are doubtful; see the notes after them.", "structure": {"cell": {"a": 3.978, "c": 8.791}, "sites": [["Sr", "1a", 0, 0, 0], ["Ca", "1b", 0.5, 0.5, 0.3082], ["Fe", "2c", 0.5, 0, 0.6487], ["As", "1a", 0, 0, 0.488], ["As", "1b", 0.5, 0.5, 0.811], ["F", "2c", 0.5, 0, 0.1664]], "relaxed_in": "r²SCAN", "starting_structure": "a calculated one from the Open Quantum Materials Database"}, "values": {"electron_mass_mₑ": 2.4, "electron_masses_by_direction_mₑ": {"in the ab plane": 1.6, "along c": 26}, "electron_density_of_states_mass_mₑ": 3.7, "effective_density_of_conduction_states_at_300_K_per_cm3": 1.8e+20, "distance_to_the_next_conduction_band_of_its_spin_eV": 0.01, "hole_mass_mₑ": 0.77, "hole_masses_by_direction_mₑ": {"in the ab plane": 0.51, "along c": "over 50"}, "hole_density_of_states_mass_mₑ": 1.8, "effective_density_of_valence_states_at_300_K_per_cm3": 6.1e+19, "distance_to_the_next_valence_band_of_its_spin_eV": 0.83}, "ground_state": {"method": "r²SCAN", "program": "dft", "energy_above_hull_meV_per_atom": 4, "magnetic_order": "antiferromagnetic"}, "notes_on_the_results": {"notes": ["Holes: 0.51 mₑ in the ab plane and 1500 along c, with a harmonic mean of 0.77. Their density-of-states mass, with all bands and valleys, is 1.82 mₑ. At the edge's own wavevector, the next band of its spin lies 0.98 eV lower. Among the states within 0.1 eV of the edge, that vertical distance falls to about 0.83 eV.", "HSE06 puts a band edge in another valley, so the masses may differ from these.", "The gap of these bands, 0.43 eV, is well under HSE06's, 1.18, but HSE06 can overstate the gaps of such compounds, so either may be the nearer.", "The real crystal may be a metal, without these band edges.", "The magnetic cell is twice as large as the crystal's primitive cell. That folds the bands, so the next band can be the same one, brought from another wavevector.", "The remaining notes are on the crystal's structure and ground state.", "In its magnetic order, a distortion strains the crystal by up to 1.5%, which is averaged out in the structure that is given."]}, "run_times": {"this_property": ["r²SCAN single point with band energies, 7 runs (16 atoms, 147 k-points, spin-polarised): from 13 s (bands at 1 k-point) to 2.4 min (bands at 320 k-points) on 16 vCPUs (AMD EPYC), summing to 9.8 min.", "BoltzTraP2, band interpolation and Boltzmann transport (16 atoms, 6 bands, 657 irreducible k-points): 16 s on 4 vCPUs (Intel Xeon).", "Together these used 2.6 vCPU-hours."]}}